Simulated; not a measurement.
{"formula": "HfRh3", "space_group": "Pm-3m", "property": "surface energy and work function", "of": {"face": "(1 1 0)", "terminations": ["HfRh, with 2 Rh at 1.38 Å beneath it as cut", "2 Rh, with HfRh at 1.38 Å beneath it as cut"]}, "method": {"name": "r²SCAN on a slab", "program": "dft", "known_error": "In our r²SCAN tests, work functions were 0.2 eV too low on average and up to 0.7 (37 faces of 16 crystals), and five elements' mean surface energies within 21% of measurement; compounds' are untested."}, "notes": ["The surface stress is rough: in our test on one face of a metal, it went from 0.8 to 1.9 N/m with the mesh and the thickness.", "The cut breaks 27.7 Hf–Rh (2.77 Å) and 27.7 Rh–Rh (2.77 Å) bonds per nm², for the two new faces together.", "The slab's two sides differ, so its energy and stress are their means, and any pair of numbers is in the order of the terminations.", "The slab is bare and stoichiometric. A learned potential (PET-OMat) chose its cut and starting positions, from which r²SCAN relaxed it, with its middle held. A reconstruction may have been missed, and no other thickness was tried.", "The values leave out spin–orbit coupling."], "structure": {"cell": {"a": 3.916}, "sites": [["Hf", "1a", 0, 0, 0], ["Rh", "3c", 0, 0.5, 0.5]], "relaxed_in": "r²SCAN", "starting_structure": "a measured one from the Crystallography Open Database", "slab": {"atoms": 24, "thickness_A": 16.6, "surface_cell": {"a": 3.92, "b": 5.54, "gamma": 90.0}}}, "values": {"mean_surface_energy_J_per_m2": 2.51, "work_function_eV": [4.0, 4.37], "mean_tensile_surface_stress_averaged_over_directions_N_per_m": 1.8, "outer_atoms_move_out_from_slab_middle_A": [{"Rh": -0.1, "Hf": -0.18}, {"Rh": -0.14}]}, "ground_state": {"method": "r²SCAN", "program": "dft", "energy_above_hull_meV_per_atom": 0, "magnetic_order": "none"}, "notes_on_the_results": {"notes": ["Another cut of this face gives 2.54 J/m²."]}, "run_times": {"this_property": ["The learned potential PET-OMat, first guess at the structure, which DFT may not use (4 atoms): 13 s on 4 vCPUs (AMD EPYC).", "The learned potential PET-OMat, screening and relaxations of candidate slabs, 3 runs (at most 112 atoms): from 30 s (1 face) to 79 s (8 faces) on 16 vCPUs (AMD EPYC), summing to 2.4 min.", "r²SCAN relaxation in a fixed cell, 4 runs (cell with vacuum): from 19 s (16 atoms, 100 k-points, 5 steps) to 86 s (48 atoms, 35 k-points, 6 steps) on 16 vCPUs (AMD EPYC), summing to 2.9 min.", "r²SCAN single point, 3 runs (cell with vacuum): from 26 s (28 atoms, 100 k-points) to 86 s (48 atoms, 70 k-points) on 16 vCPUs (AMD EPYC), summing to 2.8 min.", "r²SCAN single point, 5 runs: from 16 s (4 atoms, 3,332 k-points) to 47 s (16 atoms, 196 k-points, cell with vacuum) on 4 vCPUs (AMD EPYC), summing to 2.9 min.", "Together these used 2.4 vCPU-hours.", "These runs were for 4 cuts of its faces together."]}}